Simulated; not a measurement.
{"formula": "Nb4Te17I4", "space_group": "C2/c", "property": "Bader charges", "method": {"name": "r²SCAN+rVV10, with Bader's analysis of the density", "program": "our DFT code", "known_error": "In our tests on over 100 crystals, our DFT code's and VASP's mean charges of an element differed by 0.01 e in the median, and by about 0.3 e at most, in perchlorates, where our DFT code's match a calculation with all the electrons."}, "notes": ["Sites are numbered by element in the order of the structure's list, and are given only where an element's atoms differ by 0.05 e or more.", "A Bader charge is not an oxidation state: in a salt it's usually smaller, and in an alloy it also counts how the atoms share the space.", "Our own script averages the atoms' charges, and gives any maximum of the density on a bond between two like atoms of a non-metal or metalloid to those atoms.", "The values leave out spin–orbit coupling.", "The remaining notes are on the crystal's structure and ground state.", "Without spin–orbit coupling, a narrow gap in r²SCAN+rVV10 of a compound of Sb, Te, Hg or Tl can be too wide as well as too narrow."], "values": {"mean_charges_e": {"Nb": 1.22, "Te": -0.18, "I": -0.44}, "charges_of_unlike_sites_e": {"Nb1": 1.24, "Nb2": 1.19, "Te1": -0.26, "Te2": -0.14, "Te3": -0.23, "Te4": -0.01, "Te5": -0.16, "Te6": -0.27, "Te7": -0.25, "Te8": -0.16, "Te9": -0.19, "I1": -0.47, "I2": -0.41}, "mean_basin_volumes_Å3": {"Nb": 14.7, "Te": 36.3, "I": 46.8}}, "structure": {"cell": {"a": 16.178, "b": 8.265, "c": 26.645, "beta": 103.89}, "sites": [["Nb", "8f", 0.0776, 0.196, 0.3286], ["Nb", "8f", 0.1907, 0.2141, 0.4429], ["Te", "4e", 0, 0.9447, 0.25], ["Te", "8f", 0.0274, 0.3871, 0.4005], ["Te", "8f", 0.0574, 0.0256, 0.9075], ["Te", "8f", 0.0799, 0.4531, 0.8212], ["Te", "8f", 0.0992, 0.2034, 0.2239], ["Te", "8f", 0.128, 0.3039, 0.5306], ["Te", "8f", 0.1992, 0.0433, 0.8676], ["Te", "8f", 0.2241, 0.4747, 0.9885], ["Te", "8f", 0.2297, 0.3721, 0.3533], ["I", "8f", 0.1103, 0.1483, 0.0553], ["I", "8f", 0.1508, 0.4387, 0.7051]], "relaxed_in": "r²SCAN+rVV10", "starting_structure": "a calculated one from the Materials Project"}, "ground_state": {"method": "r²SCAN+rVV10", "program": "our DFT code", "energy_above_hull_meV_per_atom": 4, "magnetic_order": "none"}, "run_times": {"this_property": ["Our DFT code, r²SCAN+rVV10 single point with Bader charges (50 atoms, 24 k-points): 2.4 min on 16 vCPUs (Intel Xeon)."]}}